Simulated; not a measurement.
{"formula": "Mg2Fe3P", "space_group": "R-3m", "property": "plasma frequency and Fermi velocity", "method": {"name": "r²SCAN", "program": "The DFT code and BoltzTraP2 26.3.1", "known_error": "In our tests on 28 metals, its plasma frequencies missed the measured ones by 13% in the median and were mostly too high, most of all in the magnets Fe and FeSn, at 1.7 and 2.6 times the measured."}, "notes": ["BoltzTraP2 interpolated the bands from 968 irreducible k-points. The sums over the Fermi surface are at 300 K, without spin–orbit coupling. The plasma frequency is Drude's, unscreened. All electrons are taken to have one mean free path λ, which isn't calculated. Correlations that make electrons heavier are left out.", "These are the figures of the magnetic order that is given, and can change much with that order.", "The remaining notes are on the crystal's structure and ground state.", "r²SCAN puts the magnetic metals Cr, Fe and Co too low in energy beside many of their compounds, so one that has been made can seem unstable, most of all where that element is among its competing phases.", "r²SCAN can give a metal moments that are too large, or that the real one lacks, and can choose the wrong order."], "values": {"plasma_frequency_eV": 2.6, "rms_fermi_velocity_1e5_m_per_s": 2.26, "resistivity_times_mean_free_path_1e-16_ohm_m2": 17.9, "lowest_plasma_frequency_eV": 2.36, "highest_plasma_frequency_eV": 2.71, "resistivity_times_mean_free_path_along_best_axis_1e-16_ohm_m2": 15.9, "resistivity_times_mean_free_path_along_worst_axis_1e-16_ohm_m2": 23.9}, "structure": {"cell": {"a": 5.006, "c": 11.263}, "sites": [["Mg", "6c", 0, 0, 0.3764], ["Fe", "9d", 0.5, 0, 0.5], ["P", "3a", 0, 0, 0]], "relaxed_in": "r²SCAN", "starting_structure": "a calculated one from the Alexandria database"}, "ground_state": {"method": "r²SCAN", "program": "dft", "energy_above_hull_meV_per_atom": 183, "magnetic_order": "antiferromagnetic"}, "notes_on_the_results": {"notes": ["The plasma frequency is 2.71 eV in the ab plane and 2.36 along c, with a root mean square of 2.60. On their own k-mesh, these sums have 0.69 states per eV and atom at the Fermi level.", "The resistivity times λ is 15.9 × 10⁻¹⁶ Ω m² in the ab plane and 23.9 along c, with a harmonic mean of 17.9."]}, "run_times": {"this_property": ["r²SCAN single point with band energies, 8 runs (12 atoms, 675 k-points, spin-polarised): from 11 s (bands at 58 k-points) to 32 s (bands at 484 k-points) on 16 vCPUs, summing to 3.3 min.", "BoltzTraP2, band interpolation and Boltzmann transport, 4 runs (12 atoms, 12 bands): from 4 s (58 irreducible k-points) to 8 s (968 irreducible k-points) on 4 vCPUs (AMD EPYC), summing to 23 s.", "Together these used 54 vCPU-minutes."]}}